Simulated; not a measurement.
{"material": "amorphous SiO₂/largely crystalline HfO₂ with an oxide layer of 50% Al and 50% La", "family": "dipole layers between amorphous silica and largely crystalline hafnia", "design": {"dopant": "Al", "codopant": "La", "share": 50}, "added_cations_1e14_per_cm2": {"Al": 3.63, "La": 3.63}, "method": "Learned potentials made this structure. NEP89 quenched the two films, and PET-MAD relaxed them, and then, with every mass set to 25 u, melted the middle of the stack at 5000 K, held it at 3200 K for 4.5 ps, cooled it to 1400 K in 9 ps and then to 100 K, and relaxed it. r²SCAN at 500 eV (PAW, Γ point, dipole correction) then relaxed it for up to 12 steps, towards 0.12 eV/Å. Atoms tagged 0 stayed where the potentials put them, and those tagged 2 moved as one body. The undoped stacks' and crystalline oxides' values were calculated beforehand in the DFT code, with the same PAW files. A threshold shift is the vacuum step of a blank, which is the same stack with a layer of HfO₂, less this stack's.", "check_against_measurements": "This method missed its check: for six elements, differences between mean shifts were 0.32 V off, where 0.25 was allowed and predicting no change gives 0.44. That supports a large change's direction, and not its size. The other quantities are unchecked. Measured with Al alone, in other stacks: +40 mV for each 10¹⁴/cm² (Suarez-Segovia et al., IEEE Electron Device Letters), and +0.12 V for 0.56 nm of its oxide (Zheng et al., IEEE Transactions on Electron Devices, 2022).", "limits": "There is no silicon channel, gate metal or fixed charge, and the layer was put at the interface by hand. The potentials have no explicit long-range electrostatics. PET-MAD's energies favour large dipoles more than r²SCAN's do, so it probably exaggerates differences between layers. The slab's free faces can set its gap. The melt's height is fixed by an assumed volume for each oxide, which the added thickness mostly repeats.", "note": "This is one small glass. Its step scatters from glass to glass by 0.6 to 1.2 V, depending on the layer, so only the mean of many is a prediction. A state's shares are as the DFT code divides it among the atoms, and another division would give other shares.", "zero_of_the_shifts": "The blank only adds HfO₂ to HfO₂, which should shift nothing, yet its vacuum step lies 0.26 ± 0.05 V from that of the stack with no layer, for an unknown cause. So the zero of these shifts is unsure by about that much, and those from the blank were mostly more negative than the measured ones.", "threshold_shift_of_all_cells_V": {"mean": -0.405, "standard_error": 0.08, "cells": 128, "mean_from_the_stack_with_no_layer": -0.14}, "r2SCAN": {"vacuum_step_hafnia_less_silica_eV": 0.123, "slab_gap_eV": 4.233, "highest_filled_state_shares": {"O": 0.93, "Si": 0.0, "Hf": 0.04, "Al": 0.0, "La": 0.02}, "lowest_empty_state_shares": {"O": 0.66, "Si": 0.2, "Hf": 0.06, "Al": 0.01, "La": 0.06}, "threshold_shift_V": -0.577, "largest_force_left_eV_per_angstrom": 0.076, "dopants": {"Al": {"effective_coordination_number": 4.15, "oxygen_bond_angstrom": 1.808, "share_of_its_oxygens_on_Si": 0.21, "share_of_its_oxygens_on_Hf": 0.57}, "La": {"effective_coordination_number": 5.24, "oxygen_bond_angstrom": 2.423, "share_of_its_oxygens_on_Si": 0.29, "share_of_its_oxygens_on_Hf": 0.59}}, "Si_O_Si_bridges": 44, "oxygens_on_one_Si": 8, "O_O_bonds": 0}, "structure_from_the_learned_potentials": {"cell_angstrom": [10.5, 10.5, 29.0], "elements": "O O Si Si Si O O O Si O O Si O O Si O Si O Si Si O O O O O Si O Si O O O O Si O Si Si O O Si O O O O Si O O O O O O Si O O Si O O O O O O Si O Si O Si Si O O O Si Si O O O O O O O Hf O O Hf O Hf O Hf Hf O Hf O Hf Hf O O Hf O O O Hf O O O O O O Hf O O Hf O O Hf O O Hf O Hf O Hf O Hf Hf Hf O Hf O Hf O O O Hf O O O O O O O O O Hf O O Hf Al La O O Al O O La Al O O O O O O O Al O La La", "tags": "11100011100110011011101000011110000000100010011110101111001111101011100022111121112122111221121122212221122111211111211112212211121212112211111211111111111111111111", "positions_angstrom": [[5.379, 9.04, 10.514], [9.745, 1.645, 9.486], [1.908, 6.65, 10.994], [5.177, 0.056, 6.772], [10.236, 8.836, 7.158], [8.065, 0.122, 8.471], [3.324, 3.092, 12.291], [1.382, 0.162, 10.432], [6.928, 1.297, 11.837], [1.141, 4.42, 7.551], [4.697, 5.555, 5.591], [2.954, 3.884, 10.747], [8.182, 2.327, 11.718], [2.021, 5.082, 5.187], [1.091, 3.98, 5.985], [3.304, 7.466, 10.762], [4.889, 7.565, 10.912], [6.965, 6.523, 6.735], [9.395, 10.485, 9.418], [5.654, 4.88, 9.554], [1.273, 6.39, 9.484], [5.476, 10.496, 8.335], [7.126, 4.361, 9.969], [4.266, 1.364, 6.373], [8.49, 2.088, 6.742], [3.159, 6.142, 5.717], [2.283, 10.496, 5.401], [5.233, 0.006, 9.875], [2.22, 5.124, 11.562], [2.11, 2.653, 10.076], [5.518, 6.435, 9.939], [9.384, 10.019, 6.362], [2.674, 8.983, 5.915], [4.204, 9.258, 6.492], [2.622, 1.268, 6.385], [8.585, 3.684, 6.398], [8.774, 4.814, 7.579], [2.877, 6.382, 7.304], [2.356, 1.133, 9.581], [6.706, 0.15, 6.166], [2.934, 7.616, 5.033], [1.292, 8.655, 6.747], [0.086, 1.9, 11.963], [8.154, 0.487, 6.893], [1.854, 2.555, 5.807], [8.412, 6.53, 9.233], [3.186, 4.697, 9.263], [9.797, 1.928, 16.362], [4.81, 3.947, 10.739], [9.471, 7.399, 6.965], [4.918, 3.408, 12.394], [7.084, 4.106, 5.808], [7.161, 10.41, 12.565], [9.564, 2.563, 10.818], [6.386, 1.004, 10.379], [5.371, 7.254, 12.449], [10.009, 3.853, 5.552], [5.543, 4.683, 7.955], [0.85, 10.026, 13.043], [9.468, 10.168, 11.023], [8.394, 5.317, 10.353], [5.243, 4.479, 13.507], [0.371, 0.25, 11.716], [2.164, 1.002, 7.945], [7.445, 9.917, 14.087], [2.068, 5.464, 8.368], [9.609, 4.166, 10.532], [3.811, 0.701, 10.126], [5.78, 2.094, 12.633], [8.352, 6.4, 7.597], [6.032, 5.204, 6.481], [10.206, 9.215, 8.738], [9.348, 3.335, 22.322], [1.842, 10.195, 21.704], [9.987, 1.809, 20.39], [2.263, 5.066, 19.768], [7.528, 4.511, 20.25], [7.389, 4.589, 17.263], [3.285, 8.596, 22.152], [3.619, 8.504, 16.351], [0.63, 3.798, 15.2], [8.84, 8.622, 18.702], [9.927, 8.679, 23.967], [5.771, 3.661, 20.843], [1.873, 1.6, 23.628], [3.054, 1.559, 21.965], [3.963, 10.228, 15.401], [4.959, 5.677, 21.035], [6.339, 4.572, 15.615], [4.102, 3.377, 22.118], [8.66, 1.416, 22.118], [0.61, 0.111, 19.982], [2.388, 10.407, 18.604], [6.784, 4.751, 22.863], [5.907, 10.389, 21.026], [4.549, 1.237, 20.229], [9.739, 7.029, 22.081], [7.186, 7.742, 23.893], [5.91, 6.615, 22.942], [10.099, 10.329, 18.309], [9.853, 10.17, 21.827], [1.478, 3.551, 21.829], [1.954, 8.647, 23.782], [2.059, 1.818, 20.162], [4.649, 3.503, 19.084], [0.599, 6.922, 23.542], [1.696, 6.811, 21.843], [10.112, 5.152, 20.395], [5.937, 7.332, 19.903], [4.557, 6.709, 18.456], [1.866, 5.026, 23.851], [3.522, 1.66, 18.547], [8.124, 9.431, 17.052], [2.322, 0.696, 15.467], [0.743, 3.469, 19.841], [7.018, 2.715, 15.278], [8.693, 5.239, 22.083], [1.077, 8.224, 15.143], [0.993, 6.91, 19.711], [1.852, 7.608, 17.948], [3.507, 8.741, 18.418], [2.996, 5.172, 22.143], [0.485, 3.384, 23.523], [8.577, 0.405, 14.691], [8.356, 8.538, 22.488], [9.869, 1.418, 23.81], [7.281, 6.653, 13.436], [9.884, 6.826, 18.367], [6.859, 1.921, 21.184], [7.352, 10.332, 22.486], [3.598, 5.013, 18.074], [9.889, 5.209, 23.863], [0.088, 8.621, 20.035], [5.37, 8.387, 21.705], [7.374, 6.886, 21.464], [2.917, 8.103, 20.246], [3.915, 6.762, 23.204], [4.281, 0.02, 22.39], [4.674, 0.721, 17.152], [5.285, 9.216, 19.298], [8.584, 5.251, 18.669], [7.652, 9.206, 20.257], [7.432, 7.004, 18.685], [0.661, 10.268, 23.416], [1.716, 8.486, 13.489], [0.107, 10.241, 15.986], [3.529, 8.972, 13.732], [2.279, 5.527, 16.656], [0.474, 3.158, 16.832], [2.926, 6.588, 14.408], [6.059, 10.175, 14.942], [9.116, 2.933, 14.3], [2.186, 7.234, 16.125], [4.5, 4.194, 16.378], [10.123, 3.94, 18.161], [8.015, 5.134, 14.442], [5.786, 6.644, 14.887], [8.149, 6.048, 11.75], [7.966, 8.395, 13.969], [1.166, 7.463, 12.141], [4.42, 7.39, 14.018], [1.986, 2.956, 17.861], [7.217, 0.96, 16.804], [2.764, 4.312, 14.628]]}, "structure_after_r2SCAN": {"cell_angstrom": [10.5, 10.5, 29.0], "elements": "O O Si Si Si O O O Si O O Si O O Si O Si O Si Si O O O O O Si O Si O O O O Si O Si Si O O Si O O O O Si O O O O O O Si O O Si O O O O O O Si O Si O Si Si O O O Si Si O O O O O O O Hf O O Hf O Hf O Hf Hf O Hf O Hf Hf O O Hf O O O Hf O O O O O O Hf O O Hf O O Hf O O Hf O Hf O Hf O Hf Hf Hf O Hf O Hf O O O Hf O O O O O O O O O Hf O O Hf Al La O O Al O O La Al O O O O O O O Al O La La", "tags": "11100011100110011011101000011110000000100010011110101111001111101011100022111121112122111221121122212221122111211111211112212211121212112211111211111111111111111111", "positions_angstrom": [[5.306, 9.088, 10.493], [9.726, 1.665, 9.462], [1.845, 6.678, 10.969], [5.177, 0.056, 6.772], [10.236, 8.836, 7.158], [8.065, 0.122, 8.471], [3.264, 3.094, 12.261], [1.34, 0.198, 10.414], [6.866, 1.354, 11.794], [1.141, 4.42, 7.551], [4.697, 5.555, 5.591], [2.908, 3.904, 10.743], [8.142, 2.35, 11.672], [2.021, 5.082, 5.187], [1.091, 3.98, 5.985], [3.238, 7.49, 10.73], [4.821, 7.61, 10.88], [6.965, 6.523, 6.735], [9.394, 10.496, 9.411], [5.593, 4.924, 9.555], [1.242, 6.386, 9.451], [5.476, 10.496, 8.335], [7.063, 4.417, 9.995], [4.266, 1.364, 6.373], [8.49, 2.088, 6.742], [3.159, 6.142, 5.717], [2.283, 10.496, 5.401], [5.186, 0.056, 9.866], [2.166, 5.15, 11.539], [2.052, 2.697, 10.04], [5.458, 6.491, 9.896], [9.384, 10.019, 6.362], [2.674, 8.983, 5.915], [4.204, 9.258, 6.492], [2.622, 1.268, 6.385], [8.585, 3.684, 6.398], [8.774, 4.814, 7.579], [2.877, 6.382, 7.304], [2.316, 1.173, 9.576], [6.706, 0.15, 6.166], [2.934, 7.616, 5.033], [1.292, 8.655, 6.747], [0.05, 1.94, 11.93], [8.154, 0.487, 6.893], [1.854, 2.555, 5.807], [8.39, 6.545, 9.224], [3.19, 4.71, 9.255], [9.627, 2.091, 16.293], [4.758, 4.008, 10.756], [9.471, 7.399, 6.965], [4.846, 3.461, 12.396], [7.084, 4.106, 5.808], [7.056, 10.444, 12.488], [9.526, 2.592, 10.79], [6.319, 1.089, 10.335], [5.294, 7.311, 12.414], [10.009, 3.853, 5.552], [5.543, 4.683, 7.955], [0.792, 10.064, 13.017], [9.432, 10.192, 11.012], [8.338, 5.36, 10.375], [5.103, 4.548, 13.505], [0.327, 0.292, 11.701], [2.164, 1.002, 7.945], [7.336, 10.027, 14.039], [2.068, 5.464, 8.368], [9.55, 4.202, 10.53], [3.775, 0.765, 10.109], [5.756, 2.181, 12.616], [8.352, 6.4, 7.597], [6.032, 5.204, 6.481], [10.206, 9.215, 8.738], [9.196, 3.527, 22.218], [1.69, 10.388, 21.599], [9.824, 1.997, 20.26], [2.108, 5.256, 19.66], [7.376, 4.704, 20.153], [7.194, 4.74, 17.239], [3.133, 8.788, 22.047], [3.479, 8.653, 16.257], [0.484, 3.911, 15.091], [8.714, 8.787, 18.605], [9.775, 8.871, 23.862], [5.624, 3.859, 20.764], [1.721, 1.793, 23.524], [2.902, 1.751, 21.861], [3.843, 10.371, 15.3], [4.814, 5.877, 20.943], [6.176, 4.698, 15.592], [3.95, 3.57, 22.013], [8.508, 1.608, 22.013], [0.462, 0.296, 19.878], [2.249, 10.586, 18.538], [6.632, 4.944, 22.758], [5.752, 10.574, 20.933], [4.399, 1.414, 20.121], [9.587, 7.221, 21.976], [7.034, 7.934, 23.789], [5.758, 6.808, 22.837], [9.994, 10.486, 18.186], [9.701, 10.363, 21.722], [1.326, 3.743, 21.724], [1.802, 8.839, 23.677], [1.911, 2.022, 20.059], [4.474, 3.698, 19.01], [0.448, 7.114, 23.437], [1.544, 7.003, 21.739], [9.957, 5.34, 20.293], [5.789, 7.514, 19.801], [4.419, 6.879, 18.358], [1.714, 5.218, 23.747], [3.374, 1.843, 18.45], [8.019, 9.591, 16.938], [2.202, 0.832, 15.346], [0.583, 3.651, 19.737], [6.845, 2.849, 15.247], [8.541, 5.431, 21.978], [0.933, 8.332, 15.08], [0.845, 7.094, 19.624], [1.733, 7.764, 17.866], [3.371, 8.934, 18.321], [2.845, 5.364, 22.038], [0.333, 3.576, 23.418], [8.46, 0.563, 14.574], [8.204, 8.731, 22.384], [9.717, 1.611, 23.705], [7.187, 6.769, 13.428], [9.759, 7.006, 18.262], [6.704, 2.119, 21.077], [7.201, 10.524, 22.381], [3.443, 5.2, 18.003], [9.737, 5.402, 23.758], [-0.06, 8.803, 19.939], [5.218, 8.579, 21.6], [7.222, 7.09, 21.36], [2.785, 8.286, 20.146], [3.763, 6.954, 23.099], [4.129, 0.212, 22.285], [4.513, 0.853, 17.066], [5.146, 9.396, 19.195], [8.437, 5.441, 18.583], [7.518, 9.421, 20.135], [7.3, 7.191, 18.596], [0.509, 10.461, 23.311], [1.642, 8.511, 13.449], [-0.019, 10.387, 15.866], [3.44, 9.084, 13.642], [2.124, 5.673, 16.56], [0.309, 3.323, 16.742], [2.793, 6.748, 14.312], [5.946, 10.302, 14.864], [8.946, 3.079, 14.239], [2.046, 7.381, 16.069], [4.318, 4.312, 16.312], [9.97, 4.135, 18.05], [7.868, 5.24, 14.429], [5.664, 6.759, 14.843], [8.082, 6.11, 11.755], [7.87, 8.505, 13.981], [1.077, 7.504, 12.082], [4.318, 7.519, 13.97], [1.812, 3.109, 17.754], [7.086, 1.109, 16.764], [2.624, 4.447, 14.576]]}, "run_times": ["melt and quench of 2 cells with the learned potential PET-MAD, 64 runs (164 atoms): 2,289 to 4,539 s each on 4 vCPUs (AMD EPYC, Intel Xeon).", "r²SCAN relaxation, 128 runs (164 atoms): 127 to 995 s each on 16 vCPUs (AMD EPYC, Intel Xeon).", "HSE06 single point, 4 runs (164 atoms): 463 to 758 s each on 16 vCPUs (AMD EPYC)."]}